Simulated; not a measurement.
{"formula": "MgMnPdAu", "space_group": "F-43m", "property": "magnetocrystalline anisotropy and orbital moments", "method": {"name": "r²SCAN with spin–orbit coupling, in the projected form, by second variation, summed by tetrahedra, without the spins' canting", "program": "dft", "known_error": "On 20 ferromagnetic metals in our tests, given their measured structures and orders, it had the measured easy direction for 16 and the anisotropy constant within a factor of two for 10, but another order can reverse its sign. r²SCAN has no unique form for spins that can tilt. On 60 random magnets with small cells, in the DFT code but with smearing, older PAW data and coarser k-meshes, the spin–orbit part in its multicollinear form, which we trust less, differed from the projected form's by a median of 21%, and had the other sign for 6."}, "notes": ["These values belong to the calculated collinear order, which may well not be the real one, and another order would have others.", "With so heavy an element, second variation can be a third off a self-consistent result.", "The anisotropy is for 0 K, and includes the dipolar energy. We haven't tested the orbital moments against measurements.", "The remaining notes are on the crystal's structure and ground state.", "r²SCAN can give a metal moments that are too large, or that the real one lacks, and can choose the wrong order."], "caution": "The crystal's structure or ground state is in some doubt; see the notes after the results.", "structure": {"cell": {"a": 6.365}, "sites": [["Mg", "4a", 0, 0, 0], ["Mn", "4b", 0.5, 0.5, 0.5], ["Pd", "4c", 0.25, 0.25, 0.25], ["Au", "4d", 0.75, 0.75, 0.75]], "relaxed_in": "r²SCAN", "starting_structure": "a calculated one from the Alexandria database"}, "values": {"anisotropy_constant_MJ_per_m3": 3.6, "anisotropy_energy_meV_per_magnetic_atom": 1.4, "easy_axis": "c", "direction_is_clear_of_the_k_point_error": true, "orbital_moments_μB": {"spins along c": {"Mn": -0.006}, "spins along a": {"Mn": 0.001}}}, "ground_state": {"method": "r²SCAN", "program": "dft", "energy_above_hull_meV_per_atom": 49, "magnetic_order": "antiferromagnetic"}, "notes_on_the_results": {"notes": ["In the calculated order, spins are opposed in 2/3 of the Mn–Mn pairs at 4.50 Å and in 1/3 at 6.36 Å. The real crystal's pattern can be another.", "Spin–orbit coupling is added to the collinear state by second variation. In r²SCAN the spin moments within atomic spheres are Mn ±4.23 μB.", "The easy axis is c. Spins at right angles to it, along a, cost 1.45 meV per magnetic atom more, so K = 3.60 MJ/m³, to within about 0.06 from the k-points and how they are summed. The order has less symmetry than the crystal, and this is for the domain whose spins are reversed by the shortest step along c and kept by that along a.", "In meV per magnetic atom, the energy along a less that along c is made of +1.41 from spin–orbit coupling in second variation with smearing, +0.03 from removing the smearing and +0.01 from the dipolar fields between the atoms (without a sample's shape). Half the change in each element's spin–orbit energy is Mg +0.00, Mn −0.10, Pd +0.29, Au +1.23. That splits what two elements cause together equally between them, and would add up to the first part if second order were exact.", "Orbital moments are means over a site's atoms, projected on orthogonalised (Löwdin) atomic orbitals, in second variation, and positive where parallel to the atom's spin.", "The dipolar part is summed over the spin density of the run without spin–orbit coupling. It leaves out each atom's field on itself, taking an atom to be all the points that lie nearest to it.", "In its projected form, r²SCAN sees the spin density only along the direction that is being tested, so a tilt of the spins away from that direction has no exchange field. Symmetry lets the spins cant when they lie along some of these directions. The projected form leaves out the energy of that canting, which can exceed the whole anisotropy, and reverse its sign.", "The finest k-mesh has 1,176 points. The directions' energies are summed on it by tetrahedra, which have no smearing but converge more slowly with the k-mesh. The density, the spin and orbital moments and the elements' shares have a Gaussian smearing of 0.1 eV. The PAW data and the cutoff, of 528 eV, are the defaults of the DFT code.", "The remaining notes are on the crystal's structure and ground state.", "A non-collinear magnetic order, of which none was calculated, is likely to be lower.", "In its magnetic order, a distortion strains the crystal by up to 1.4%, which is averaged out in the structure that is given."]}, "run_times": {"this_property": ["r²SCAN single point (16 atoms, 147 k-points, spin-polarised): 63 s on 4 vCPUs (Intel Xeon).", "NumPy and SciPy, dipolar sum over the spin density: 18 s on 4 vCPUs (Intel Xeon).", "r²SCAN single point with force-theorem magnetic anisotropy, continued from the converged state (16 atoms, 147 k-points, 1,176-point k-mesh for the non-self-consistent bands, spin-polarised): 10 min on 4 vCPUs (Intel Xeon).", "Together these used 47 vCPU-minutes."]}}